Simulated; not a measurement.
{"formula": "K4PbO4", "space_group": "P-1", "property": "relaxed structure and formation energy", "method": {"name": "r²SCAN", "program": "our DFT code", "known_error": "On oxides and halides in our tests, it missed measured formation enthalpies by 0.07 eV per atom and volumes by 1% on average. Its competing phases and elements may have used one too. Put on one zero, their energies agreed within 0.13 meV per atom in nine of ten, but about one magnetic run in fifty ended in another state."}, "notes": ["A learned potential took the relaxation's first steps, and DFT finished it. No distortion of lower symmetry was looked for, except any that an order of spins or orbitals brings, so the crystal may be unstable against one.", "The values with spin–orbit coupling rest on a further run, with no atom moved. All the others leave it out. In our tests on six compounds, our DFT code and VASP differed by 0.01 eV per atom on average in the coupling's effect on the formation energy.", "The hull is built from a list of measured and predicted phases of these elements, in the same method. Most of those were relaxed by a learned potential and then loosely by DFT, which in a few left the potential's cell as it was.", "Without spin–orbit coupling, which lowers free atoms of Tl, Pb, Bi and Po, the cohesive energy is too high.", "A label such as K1 counts that element's sites, in the structure's order.", "The formation energy is relative to bcc K, fcc Pb and O₂ molecules.", "The gap in r²SCAN is typically 20 to 30% too narrow, by our tests."], "structure": {"cell": {"a": 6.586, "b": 6.578, "c": 9.886, "alpha": 71.59, "beta": 79.6, "gamma": 67.54}, "sites": [["K", "2i", 0.2282, 0.4565, 0.1109], ["K", "2i", 0.2446, 0.2593, 0.5224], ["K", "2i", 0.2537, 0.9126, 0.3249], ["K", "2i", 0.2728, 0.0136, 0.9379], ["Pb", "2i", 0.2824, 0.6529, 0.7449], ["O", "2i", 0.0256, 0.7978, 0.8825], ["O", "2i", 0.1321, 0.6587, 0.5762], ["O", "2i", 0.4766, 0.8581, 0.6941], ["O", "2i", 0.4779, 0.3312, 0.8609]], "relaxed_in": "r²SCAN", "before_relaxation": {"source": "a measured one from the Crystallography Open Database", "space_group": "P-1", "cell": {"a": 6.584, "b": 6.586, "c": 9.866, "alpha": 71.55, "beta": 79.74, "gamma": 67.51}, "sites": [["K", "2i", 0.2252, 0.4586, 0.1148], ["K", "2i", 0.2469, 0.2618, 0.524], ["K", "2i", 0.2528, 0.9134, 0.328], ["K", "2i", 0.2729, 0.0147, 0.9377], ["Pb", "2i", 0.2804, 0.653, 0.7459], ["O", "2i", 0.0252, 0.7967, 0.882], ["O", "2i", 0.1266, 0.6598, 0.5784], ["O", "2i", 0.4717, 0.8589, 0.6925], ["O", "2i", 0.4737, 0.3301, 0.8569]]}}, "values": {"formation_energy_eV_per_atom": -1.406, "energy_above_hull_meV_per_atom": 0, "cohesive_energy_eV_per_atom": 3.36, "band_gap_eV": 2.24, "gap_is_direct": true, "least_direct_gap_eV": 2.24, "density_g_per_cm3": 3.79, "volume_Å3_per_atom": 20.81, "magnetic_order": "none", "formation_energy_with_spin_orbit_eV_per_atom": -1.387, "band_gap_with_spin_orbit_eV": 2.25, "least_direct_gap_with_spin_orbit_eV": 2.25, "dimensions_of_bonding": 3, "is_polar": false, "nearest_neighbours_Å": {"Pb–O": 2.07, "K–O": 2.61}, "neighbours": {"K1": "5 O at 2.74 to 2.88 Å [distorted KO₅ square pyramid]", "K2": "4 O at 2.63 to 2.68 Å [KO₄, with angles of 88, 96, 100 and 124°]", "K3": "5 O (4 at 2.69 to 2.76 and 1 at 3.28 Å) [distorted KO₅ trigonal bipyramid]", "K4": "5 O at 2.61 to 2.83 Å [KO₅ square pyramid]", "Pb": "4 O (1 at 2.07 and 3 at 2.09 Å) [PbO₄ tetrahedron, angles 104 to 116°]", "O1, O3 and O4": "1 Pb at 2.09 Å and 5 K at 2.61 to 2.88 Å", "O2": "1 Pb at 2.07 Å and 4 K (3 at 2.63 to 2.70 and 1 at 3.28 Å)"}, "shortest_distances_of_other_pairs_Å": {"K–K": 3.36, "K–Pb": 3.44}, "lowest_mixture_of_other_formulas": [{"formula": "K6PbO5", "space_group": "Cmcm", "share_of_atoms": 0.667, "formation_energy_eV_per_atom": -1.316, "structure_is_by_analogy": true}, {"formula": "K2PbO3", "space_group": "P6_3/mcm", "share_of_atoms": 0.333, "formation_energy_eV_per_atom": -1.402, "structure_is_from": "the Materials Project"}], "energy_above_that_mixture_meV_per_atom": -62}, "measured": ["Measured at an unlisted temperature: a = 6.584 Å, b = 6.586 Å, c = 9.866 Å, α = 71.55°, β = 79.74° and γ = 67.51° (Brazel and Hoppe, Zeitschrift für anorganische und allgemeine Chemie 505, 99, 1983; COD 1535486). The relaxed volume is 0.1% larger. In the measured cell, the relaxed fractional coordinates put every atom within 0.06 Å of its measured place.", "Measured: volume 20.79 Å³/atom (diffraction)."], "notes_on_the_results": {"notes": ["Learned potentials relaxed some other structures of this formula and put them higher, and DFT didn't calculate them. The nearest is in space group Cmcm, and is estimated to lie about 60 meV per atom higher.", "The relaxed crystal is itself among the listed phases, one from the Materials Project, and the Materials Project or the COD lists a sample in its space group.", "No moments survive from a start with parallel spins.", "The band gap is direct, at Γ. The valence bands are as high at the zone-boundary point k = (0.5, 0.5, 0), to within 0.01 eV. Here k is in the reciprocal axes of the conventional cell."]}, "run_times": {"relaxation_and_ground_state": ["Our DFT code, r²SCAN single point, 2 runs (18 atoms): 13 s (24 k-points, spin-polarised) and 14 s (120 k-points) on 16 vCPUs (AMD EPYC).", "Our DFT code, r²SCAN single point (18 atoms, 18 k-points): 8 s on 4 vCPUs (AMD EPYC).", "Our DFT code, r²SCAN relaxation (18 atoms, 24 k-points, 4 steps): 8 s on 16 vCPUs (AMD EPYC).", "Our DFT code, r²SCAN single point with band energies, 2 runs (18 atoms, 24 k-points): 7 s (bands at 29 k-points) and 16 s (bands at 130 k-points) on 16 vCPUs (AMD EPYC).", "Our DFT code, r²SCAN+SOC single point with band energies (18 atoms, 18 k-points, bands at 12 k-points): 15 s on 16 vCPUs (AMD EPYC).", "Together these used 20 vCPU-minutes."]}}